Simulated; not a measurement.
{"formula": "Sr2PdAuP2", "space_group": "P-6m2", "property": "orbital make-up of the electronic states", "method": {"name": "r²SCAN, with Löwdin's projections of the states", "program": "our DFT code", "known_error": "In our tests on 61 crystals, our DFT code and VASP agreed within 0.05 eV on a centre and 1 point on a share nine times in ten, but another choice of orbitals often changes a share by 10 to 60% of itself, and typically moves a centre by 0.1 eV, or by 0.3 for an early metal's d and 0.7 for a metal's p."}, "notes": ["Our DFT code projects the states on free atoms' orbitals, made orthogonal by Löwdin's method, and our own script averages over energy, so counts and shares are approximate.", "A shell's centre is the mean energy of the middle 80% of its filled states, over all its element's atoms, and its marks are the means around their 10% and 90% points. Its count includes its share of the bonds, so a formally empty shell has one too.", "Energies are from the Fermi level, and states are counted down to −12 eV, or −17 for P 3p. A shell may have gaps between its marks, so its centre is a mean and needn't be a level. Weight in a distant band can pull a mark far out, and the centre too.", "Densities of states are of both spins, and are converged to about 5%, except beside narrow peaks and in dips. Those at the Fermi level are averaged over about 0.1 eV, so beside a steep edge they take in its tail.", "The rest of the states lies in shells that aren't named, such as most elements' outer s, or in no orbital, as between the atoms. Most metals' empty p shells aren't projected on, so their neighbours' counts and shares take in part of that weight.", "The empty d shell of Sr is projected on for the shares, and not for the counts.", "The d shell of Sr is wide enough to take in part of the neighbours' states, so its weight at the Fermi level can be too high.", "These states are calculated without spin–orbit coupling, which would split Au 5d."], "values": {"filled_shells": {"Pd 4d": {"electrons_per_atom": 9.4, "centre_eV": -2.98, "lower_mark_eV": -4.5, "upper_mark_eV": -1.2}, "Au 5d": {"electrons_per_atom": 9.7, "centre_eV": -5.13, "lower_mark_eV": -6.4, "upper_mark_eV": -3.3}, "P 3p": {"electrons_per_atom": 4.4, "centre_eV": -2.77, "lower_mark_eV": -5.9, "upper_mark_eV": -0.6}}, "states_at_the_fermi_level_per_eV_per_atom": 0.18, "mean_states_per_eV_per_atom_in_ranges_from_the_fermi_level": {"−1.5 to 0 eV": 0.6, "−0.3 to 0 eV": 0.22, "0 to 0.3 eV": 0.17, "0 to 1.5 eV": 0.21}, "shares_at_the_fermi_level_percent": {"P 3p": 45, "Pd 4d": 20, "Sr 4d": 16, "Au 5d": 7, "the rest": 12}, "states_at_the_fermi_level_per_eV_per_atom_of_its_element": {"Sr 4d": 0.088, "Pd 4d": 0.22, "Au 5d": 0.073, "P 3p": 0.25}}, "structure": {"cell": {"a": 4.228, "c": 8.753}, "sites": [["Sr", "2g", 0, 0, 0.2416], ["Pd", "1c", "1/3", "2/3", 0], ["Au", "1f", "2/3", "1/3", 0.5], ["P", "1d", "1/3", "2/3", 0.5], ["P", "1e", "2/3", "1/3", 0]], "relaxed_in": "r²SCAN", "starting_structure": "a calculated one from the Open Quantum Materials Database"}, "ground_state": {"method": "r²SCAN", "program": "our DFT code", "energy_above_hull_meV_per_atom": 0, "magnetic_order": "none"}, "notes_on_the_results": {"notes": ["Within 1.5 eV of the Fermi level the density of states, per eV and atom and averaged over about 0.1 eV, is highest (0.81) at −0.95 eV. Within 1.5 eV of the Fermi level it is lowest (0.098) at +0.85 eV."]}, "run_times": {"this_property": ["Our DFT code, r²SCAN single point with density of states, 2 runs (6 atoms, 400 k-points, 2,592-point k-mesh for the density of states): 49 to 51 s each on 4 vCPUs (AMD EPYC).", "Of these, the runs added for the analysis of the shells (methods run: r²SCAN) used 3.3 vCPU-minutes.", "Of these, the runs added for the analysis of the Fermi level (methods run: r²SCAN) used 3.4 vCPU-minutes.", "A calculation may also rest on runs that weren't added for it."]}}